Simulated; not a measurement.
{"material": "amorphous Si₀.₆B₀.₄O₀.₇₂N₀.₇₂ on 4H-SiC", "family": "amorphous insulators on GaN and silicon carbide", "design": {"channel": "4H-SiC", "host": "Si", "guest": "B", "share": 0.4, "nitrogen": 0.5}, "what": "one periodic stack of amorphous Si₀.₆B₀.₄O₀.₇₂N₀.₇₂ and 4H-SiC(0001), with two interfaces", "formula": "B21C120H24N43O43Si152", "method": "Quenched from the melt with the learned potential PET-MAD, and partly relaxed in r²SCAN with the channel's inner planes held. The barriers use this stack's line-up, HSE06 edges for the channel, and dielectric-dependent PBE0 edges for the vibrating glass. The channel is two mirrored halves, whose backs are capped with hydrogen and face each other across a gap.", "check_against_measurements": {"summary": "Barriers for holes were compared with 18 photoemission values from three groups, mostly of simple oxides on GaN. A change of insulator within one group's values was 0.63 eV off, against 1.03 eV for predicting no change, but among the metal oxides alone it was hardly better than predicting no change. Barriers for electrons failed the same check (1.6 eV off, no better than no change), and oxynitrides, the interface's own dipole and the other properties are unchecked.", "properties": {"barrier for holes": {"bar": "missed, with an error in a change of 0.63 eV, where 0.5 was allowed and predicting no change gives 1.03", "least_change_taken_as_resolved": "0.65 eV"}}, "failed": {"barrier for electrons": "an error in a change of 1.63 eV, against a bar of 0.50 and 1.60 for predicting no change"}}, "known_limit": "Against 12 measured cases on GaN and SiC, ten of this method's conduction edges were within about 0.8 eV, as often high as low. MgO's was about 3 eV too low, and that of an oxide of Al and Ti 1.5 eV too high. So a change in the barrier for electrons between insulators was no better than predicting none.", "caveats": ["By our own rule, a cell is partly crystallised if its cations' strongest Bragg peak is over half a perfect crystal's. Glassy ones have 0.15 to 0.4 of it, and some lie between.", "The hybrid's gaps of these glasses can miss those of real films by about 2 eV either way. Silica's is 9.9 eV against a measured 8.9 (Afanas'ev and Stesmans, 2000), and MgO's barriers on GaN are 2.3 eV for holes and 0.1 for electrons, against a measured 1.2 and 2.8 (Supardan and colleagues, 2019)."], "against_photoemission": "This very pair wasn't compared. In the check's SiO₂ on 4H-SiC, the insulator's conduction edge over the channel's valence edge is 0.13 eV above one group's measured value, and the barrier for holes is 0.88 eV above one group's measured value. Nitrogen moves the valence edge, and this design may miss by another amount.", "quench_ps": 13.8, "partly_crystallised": false, "strongest_bragg_peak_of_the_cations": 0.193, "barriers_ev": {"electrons": 2.659, "holes": 0.948}, "r2scan_gap_at_one_k_point_ev": 0.728, "largest_force_left_ev_angstrom": 0.092, "structure_from_learned_potential": {"lattice_angstrom": [[9.228, 5.328, 0.0], [-9.228, 5.328, 0.0], [0.0, 0.0, 45.976]], "sites_fractional": [["Si", 0.9877, 0.4963, 0.5933], ["Si", 0.1654, 0.8342, 0.5962], ["Si", 0.0021, 0.9993, 0.5963], ["Si", 0.1656, 0.3484, 0.5983], ["Si", 0.3371, 0.6798, 0.5973], ["Si", 0.3322, 0.1706, 0.5962], ["Si", 0.4957, 0.5019, 0.5938], ["Si", 0.6571, 0.83, 0.5979], ["Si", 0.5003, 0.0096, 0.5968], ["Si", 0.6635, 0.3369, 0.5963], ["Si", 0.8262, 0.6651, 0.5959], ["Si", 0.8338, 0.1638, 0.599], ["C", 0.1638, 0.6662, 0.5836], ["C", 0.3315, 0.0024, 0.5821], ["C", 0.1655, 0.1745, 0.5842], ["C", 0.3325, 0.509, 0.5829], ["C", 0.5011, 0.8424, 0.5826], ["C", 0.497, 0.3342, 0.5816], ["C", 0.6635, 0.67, 0.5819], ["C", 0.8306, 0.9961, 0.5849], ["C", 0.6702, 0.1717, 0.5839], ["C", 0.8258, 0.5015, 0.581], ["C", 0.9972, 0.8309, 0.5826], ["C", 0.9954, 0.3316, 0.5824], ["Si", 0.1669, 0.6669, 0.5416], ["Si", 0.3332, 0.0003, 0.5413], ["Si", 0.1667, 0.1688, 0.5421], ["Si", 0.3327, 0.5016, 0.5415], ["Si", 0.5004, 0.8352, 0.5415], ["Si", 0.4993, 0.3328, 0.5409], ["Si", 0.6665, 0.6679, 0.5411], ["Si", 0.8325, 0.999, 0.5423], ["Si", 0.6679, 0.1678, 0.542], ["Si", 0.8313, 0.4999, 0.5406], ["Si", 0.9994, 0.8326, 0.5414], ["Si", 0.9989, 0.3319, 0.5415], ["C", 0.1667, 0.5, 0.5277], ["C", 0.3333, 0.8333, 0.5277], ["C", 0.1667, 1.0, 0.5277], ["C", 0.3333, 0.3333, 0.5277], ["C", 0.5, 0.6667, 0.5277], ["C", 0.5, 0.1667, 0.5277], ["C", 0.6667, 0.5, 0.5277], ["C", 0.8333, 0.8333, 0.5277], ["C", 0.6667, 1.0, 0.5277], ["C", 0.8333, 0.3333, 0.5277], ["C", 0.0, 0.6667, 0.5277], ["C", 0.0, 0.1667, 0.5277], ["Si", 0.1667, 0.5, 0.4865], ["Si", 0.3333, 0.8333, 0.4865], ["Si", 0.1667, 1.0, 0.4865], ["Si", 0.3333, 0.3333, 0.4865], ["Si", 0.5, 0.6667, 0.4865], ["Si", 0.5, 0.1667, 0.4865], ["Si", 0.6667, 0.5, 0.4865], ["Si", 0.8333, 0.8333, 0.4865], ["Si", 0.6667, 1.0, 0.4865], ["Si", 0.8333, 0.3333, 0.4865], ["Si", 0.0, 0.6667, 0.4865], ["Si", 0.0, 0.1667, 0.4865], ["C", 0.1667, 0.6667, 0.4728], ["C", 0.3333, 0.0, 0.4728], ["C", 0.1667, 0.1667, 0.4728], ["C", 0.3333, 0.5, 0.4728], ["C", 0.5, 0.8333, 0.4728], ["C", 0.5, 0.3333, 0.4728], ["C", 0.6667, 0.6667, 0.4728], ["C", 0.8333, 0.0, 0.4728], ["C", 0.6667, 0.1667, 0.4728], ["C", 0.8333, 0.5, 0.4728], ["C", 0.0, 0.8333, 0.4728], ["C", 0.0, 0.3333, 0.4728], ["Si", 0.1667, 0.6667, 0.4317], ["Si", 0.3333, 0.0, 0.4317], ["Si", 0.1667, 0.1667, 0.4317], ["Si", 0.3333, 0.5, 0.4317], ["Si", 0.5, 0.8333, 0.4317], ["Si", 0.5, 0.3333, 0.4317], ["Si", 0.6667, 0.6667, 0.4317], ["Si", 0.8333, 0.0, 0.4317], ["Si", 0.6667, 0.1667, 0.4317], ["Si", 0.8333, 0.5, 0.4317], ["Si", 0.0, 0.8333, 0.4317], ["Si", 0.0, 0.3333, 0.4317], ["C", 1.0, 0.5, 0.4182], ["C", 0.1667, 0.8333, 0.4182], ["C", 0.0, 0.0, 0.4182], ["C", 0.1667, 0.3333, 0.4182], ["C", 0.3333, 0.6667, 0.4182], ["C", 0.3333, 0.1667, 0.4182], ["C", 0.5, 0.5, 0.4182], ["C", 0.6667, 0.8333, 0.4182], ["C", 0.5, 1.0, 0.4182], ["C", 0.6667, 0.3333, 0.4182], ["C", 0.8333, 0.6667, 0.4182], ["C", 0.8333, 0.1667, 0.4182], ["Si", 1.0, 0.5, 0.377], ["Si", 0.1667, 0.8333, 0.377], ["Si", 0.0, 0.0, 0.377], ["Si", 0.1667, 0.3333, 0.377], ["Si", 0.3333, 0.6667, 0.377], ["Si", 0.3333, 0.1667, 0.377], ["Si", 0.5, 0.5, 0.377], ["Si", 0.6667, 0.8333, 0.377], ["Si", 0.5, 1.0, 0.377], ["Si", 0.6667, 0.3333, 0.377], ["Si", 0.8333, 0.6667, 0.377], ["Si", 0.8333, 0.1667, 0.377], ["C", 0.1667, 0.6667, 0.3633], ["C", 0.3333, 0.0, 0.3633], ["C", 0.1667, 0.1667, 0.3633], ["C", 0.3333, 0.5, 0.3633], ["C", 0.5, 0.8333, 0.3633], ["C", 0.5, 0.3333, 0.3633], ["C", 0.6667, 0.6667, 0.3633], ["C", 0.8333, 0.0, 0.3633], ["C", 0.6667, 0.1667, 0.3633], ["C", 0.8333, 0.5, 0.3633], ["C", 0.0, 0.8333, 0.3633], ["C", 0.0, 0.3333, 0.3633], ["H", 0.1667, 0.6667, 0.34], ["H", 0.3333, 0.0, 0.34], ["H", 0.1667, 0.1667, 0.34], ["H", 0.3333, 0.5, 0.34], ["H", 0.5, 0.8333, 0.34], ["H", 0.5, 0.3333, 0.34], ["H", 0.6667, 0.6667, 0.34], ["H", 0.8333, 0.0, 0.34], ["H", 0.6667, 0.1667, 0.34], ["H", 0.8333, 0.5, 0.34], ["H", 0.0, 0.8333, 0.34], ["H", 0.0, 0.3333, 0.34], ["Si", 0.9883, 0.4958, 0.0006], ["Si", 0.1684, 0.8256, 0.9995], ["Si", 0.0044, 0.9986, 0.9992], ["Si", 0.1668, 0.3394, 0.9998], ["Si", 0.3357, 0.6673, 0.0034], ["Si", 0.3321, 0.1692, 0.0058], ["Si", 0.5032, 0.5108, 0.0001], ["Si", 0.6691, 0.8434, 0.0012], ["Si", 0.4996, 0.0028, 0.0008], ["Si", 0.6699, 0.3383, 0.9976], ["Si", 0.833, 0.6776, 0.9986], ["Si", 0.8296, 0.1596, 0.9997], ["C", 0.1624, 0.6599, 0.0144], ["C", 0.3309, 0.0002, 0.0132], ["C", 0.1665, 0.1706, 0.0133], ["C", 0.3347, 0.5003, 0.015], ["C", 0.5009, 0.8389, 0.015], ["C", 0.5019, 0.3376, 0.0117], ["C", 0.6669, 0.6732, 0.0139], ["C", 0.8384, 0.002, 0.0145], ["C", 0.6671, 0.1703, 0.0128], ["C", 0.8277, 0.5053, 0.0132], ["C", 0.0045, 0.8323, 0.0133], ["C", 0.9957, 0.3312, 0.0125], ["Si", 0.1648, 0.6649, 0.0552], ["Si", 0.3324, 0.9995, 0.0554], ["Si", 0.1661, 0.1671, 0.0552], ["Si", 0.3337, 0.5, 0.0555], ["Si", 0.5009, 0.8348, 0.0555], ["Si", 0.5012, 0.3347, 0.0548], ["Si", 0.6669, 0.668, 0.0549], ["Si", 0.8342, 0.0001, 0.055], ["Si", 0.6674, 0.1677, 0.0544], ["Si", 0.8322, 0.5013, 0.0545], ["Si", 0.0002, 0.8321, 0.0544], ["Si", 0.9992, 0.3328, 0.0544], ["C", 0.1667, 0.5, 0.0683], ["C", 0.3333, 0.8333, 0.0683], ["C", 0.1667, 1.0, 0.0683], ["C", 0.3333, 0.3333, 0.0683], ["C", 0.5, 0.6667, 0.0683], ["C", 0.5, 0.1667, 0.0683], ["C", 0.6667, 0.5, 0.0683], ["C", 0.8333, 0.8333, 0.0683], ["C", 0.6667, 1.0, 0.0683], ["C", 0.8333, 0.3333, 0.0683], ["C", 0.0, 0.6667, 0.0683], ["C", 0.0, 0.1667, 0.0683], ["Si", 0.1667, 0.5, 0.1095], ["Si", 0.3333, 0.8333, 0.1095], ["Si", 0.1667, 1.0, 0.1095], ["Si", 0.3333, 0.3333, 0.1095], ["Si", 0.5, 0.6667, 0.1095], ["Si", 0.5, 0.1667, 0.1095], ["Si", 0.6667, 0.5, 0.1095], ["Si", 0.8333, 0.8333, 0.1095], ["Si", 0.6667, 1.0, 0.1095], ["Si", 0.8333, 0.3333, 0.1095], ["Si", 0.0, 0.6667, 0.1095], ["Si", 0.0, 0.1667, 0.1095], ["C", 0.1667, 0.6667, 0.1232], ["C", 0.3333, 0.0, 0.1232], ["C", 0.1667, 0.1667, 0.1232], ["C", 0.3333, 0.5, 0.1232], ["C", 0.5, 0.8333, 0.1232], ["C", 0.5, 0.3333, 0.1232], ["C", 0.6667, 0.6667, 0.1232], ["C", 0.8333, 0.0, 0.1232], ["C", 0.6667, 0.1667, 0.1232], ["C", 0.8333, 0.5, 0.1232], ["C", 0.0, 0.8333, 0.1232], ["C", 0.0, 0.3333, 0.1232], ["Si", 0.1667, 0.6667, 0.1643], ["Si", 0.3333, 0.0, 0.1643], ["Si", 0.1667, 0.1667, 0.1643], ["Si", 0.3333, 0.5, 0.1643], ["Si", 0.5, 0.8333, 0.1643], ["Si", 0.5, 0.3333, 0.1643], ["Si", 0.6667, 0.6667, 0.1643], ["Si", 0.8333, 0.0, 0.1643], ["Si", 0.6667, 0.1667, 0.1643], ["Si", 0.8333, 0.5, 0.1643], ["Si", 0.0, 0.8333, 0.1643], ["Si", 0.0, 0.3333, 0.1643], ["C", 1.0, 0.5, 0.1779], ["C", 0.1667, 0.8333, 0.1779], ["C", 0.0, 0.0, 0.1779], ["C", 0.1667, 0.3333, 0.1779], ["C", 0.3333, 0.6667, 0.1779], ["C", 0.3333, 0.1667, 0.1779], ["C", 0.5, 0.5, 0.1779], ["C", 0.6667, 0.8333, 0.1779], ["C", 0.5, 1.0, 0.1779], ["C", 0.6667, 0.3333, 0.1779], ["C", 0.8333, 0.6667, 0.1779], ["C", 0.8333, 0.1667, 0.1779], ["Si", 1.0, 0.5, 0.2191], ["Si", 0.1667, 0.8333, 0.2191], ["Si", 0.0, 0.0, 0.2191], ["Si", 0.1667, 0.3333, 0.2191], ["Si", 0.3333, 0.6667, 0.2191], ["Si", 0.3333, 0.1667, 0.2191], ["Si", 0.5, 0.5, 0.2191], ["Si", 0.6667, 0.8333, 0.2191], ["Si", 0.5, 1.0, 0.2191], ["Si", 0.6667, 0.3333, 0.2191], ["Si", 0.8333, 0.6667, 0.2191], ["Si", 0.8333, 0.1667, 0.2191], ["C", 0.1667, 0.6667, 0.2328], ["C", 0.3333, 0.0, 0.2328], ["C", 0.1667, 0.1667, 0.2328], ["C", 0.3333, 0.5, 0.2328], ["C", 0.5, 0.8333, 0.2328], ["C", 0.5, 0.3333, 0.2328], ["C", 0.6667, 0.6667, 0.2328], ["C", 0.8333, 0.0, 0.2328], ["C", 0.6667, 0.1667, 0.2328], ["C", 0.8333, 0.5, 0.2328], ["C", 0.0, 0.8333, 0.2328], ["C", 0.0, 0.3333, 0.2328], ["H", 0.1667, 0.6667, 0.256], ["H", 0.3333, 0.0, 0.256], ["H", 0.1667, 0.1667, 0.256], ["H", 0.3333, 0.5, 0.256], ["H", 0.5, 0.8333, 0.256], ["H", 0.5, 0.3333, 0.256], ["H", 0.6667, 0.6667, 0.256], ["H", 0.8333, 0.0, 0.256], ["H", 0.6667, 0.1667, 0.256], ["H", 0.8333, 0.5, 0.256], ["H", 0.0, 0.8333, 0.256], ["H", 0.0, 0.3333, 0.256], ["N", 0.0994, 0.6298, 0.8724], ["N", 0.6011, 0.5174, 0.6792], ["O", 0.5602, 0.3485, 0.8101], ["N", 0.4995, 0.1662, 0.6857], ["B", 0.8334, 0.0277, 0.8487], ["N", 0.3886, 0.6763, 0.7823], ["Si", 0.5004, 0.18, 0.6478], ["N", 0.1896, 0.3558, 0.9631], ["O", 0.9283, 0.8696, 0.9161], ["O", 0.7938, 0.6357, 0.6313], ["N", 0.4998, 0.1148, 0.9199], ["O", 0.956, 0.2422, 0.7324], ["B", 0.4115, 0.8404, 0.8912], ["B", 0.1759, 0.4052, 0.8233], ["N", 0.7145, 0.2181, 0.8889], ["Si", 0.6435, 0.5016, 0.6447], ["N", 0.6388, 0.3416, 0.6347], ["B", 0.8389, 0.5362, 0.8293], ["N", 0.4787, 0.9764, 0.8741], ["N", 0.3634, 0.7269, 0.6344], ["O", 0.2996, 0.4052, 0.6858], ["N", 0.6841, 0.3524, 0.9592], ["O", 0.1965, 0.8035, 0.9652], ["Si", 0.3962, 0.7722, 0.7069], ["Si", 0.3527, 0.3933, 0.9467], ["O", 0.4752, 0.8995, 0.7323], ["N", 0.3935, 0.85, 0.9224], ["B", 0.1033, 0.7547, 0.8597], ["N", 0.522, 0.1194, 0.7759], ["N", 0.8138, 0.3505, 0.782], ["B", 0.273, 0.1291, 0.7483], ["Si", 0.7838, 0.874, 0.9001], ["N", 0.9716, 0.0785, 0.7766], ["O", 0.9626, 0.8144, 0.7678], ["Si", 0.0486, 0.4556, 0.6512], ["B", 0.4574, 0.9892, 0.9365], ["N", 0.1359, 0.1084, 0.736], ["N", 0.3242, 0.0404, 0.7342], ["O", 0.9745, 0.5701, 0.8174], ["N", 0.5912, 0.3829, 0.9034], ["O", 0.029, 0.9868, 0.6311], ["O", 0.5278, 0.5258, 0.7869], ["N", 0.2394, 0.511, 0.8457], ["O", 0.9485, 0.8637, 0.8223], ["N", 0.7727, 0.0116, 0.9166], ["B", 0.7511, 0.9975, 0.9486], ["Si", 0.2478, 0.7648, 0.6546], ["O", 0.6588, 0.7199, 0.9139], ["N", 0.2208, 0.3759, 0.7617], ["Si", 0.7855, 0.1141, 0.7242], ["N", 0.3334, 0.1559, 0.6344], ["O", 0.5098, 0.521, 0.7233], ["O", 0.1026, 0.548, 0.7691], ["N", 0.4787, 0.7133, 0.6818], ["B", 0.2224, 0.6108, 0.8642], ["Si", 0.5422, 0.2793, 0.9341], ["B", 0.3717, 0.7946, 0.793], ["O", 0.6227, 0.8041, 0.634], ["N", 0.7614, 0.5892, 0.809], ["O", 0.1294, 0.6096, 0.6677], ["N", 0.1763, 0.8475, 0.6341], ["Si", 0.0391, 0.5965, 0.9074], ["Si", 0.2702, 0.7241, 0.9456], ["N", 0.8223, 0.7111, 0.961], ["O", 0.2961, 0.6237, 0.7261], ["Si", 0.9779, 0.4558, 0.794], ["Si", 0.5419, 0.6809, 0.7953], ["B", 0.5628, 0.1059, 0.8923], ["B", 0.535, 0.4449, 0.8856], ["B", 0.5917, 0.4731, 0.7087], ["O", 0.2169, 0.8464, 0.8432], ["O", 0.2987, 0.8468, 0.7766], ["O", 0.5039, 0.5023, 0.6293], ["B", 0.606, 0.2507, 0.7087], ["O", 0.9479, 0.4751, 0.9658], ["N", 0.8248, 0.8976, 0.864], ["N", 0.1608, 0.3926, 0.6345], ["O", 0.896, 0.1493, 0.8654], ["N", 0.1561, 0.5701, 0.9277], ["B", 0.4949, 0.7532, 0.6495], ["N", 0.366, 0.7063, 0.876], ["O", 0.685, 0.2032, 0.726], ["O", 0.1947, 0.0088, 0.6811], ["N", 0.5098, 0.535, 0.962], ["N", 0.6742, 0.8562, 0.9633], ["N", 0.3247, 0.8562, 0.6866], ["B", 0.9318, 0.8589, 0.9506], ["B", 0.9233, 0.8529, 0.8517], ["Si", 0.3334, 0.0156, 0.6971], ["N", 0.4828, 0.5063, 0.8706], ["O", 0.4422, 0.8706, 0.8175], ["O", 0.4023, 0.0986, 0.8282], ["Si", 0.6993, 0.2046, 0.7668], ["O", 0.0641, 0.7564, 0.9178], ["O", 0.5101, 0.044, 0.6325], ["Si", 0.0218, 0.977, 0.7586], ["N", 0.7701, 0.0372, 0.6931], ["Si", 0.6562, 0.6943, 0.9491], ["N", 0.9923, 0.3331, 0.6777], ["O", 0.4853, 0.0035, 0.9658], ["Si", 0.1419, 0.4038, 0.9301], ["O", 0.7892, 0.0351, 0.8215], ["O", 0.5373, 0.6949, 0.8302], ["O", 0.0461, 0.3647, 0.8108], ["O", 0.2904, 0.4139, 0.9157], ["O", 0.948, 0.4739, 0.6279], ["O", 0.9923, 0.2925, 0.9139], ["N", 0.7868, 0.4781, 0.8562], ["Si", 0.4224, 0.6036, 0.8555], ["Si", 0.0711, 0.2228, 0.7506], ["Si", 0.4603, 0.548, 0.6902], ["N", 0.7181, 0.8107, 0.7858], ["Si", 0.8458, 0.1753, 0.897], ["O", 0.6303, 0.3789, 0.7198], ["B", 0.6166, 0.4868, 0.8015], ["O", 0.3907, 0.2605, 0.9487], ["N", 0.0159, 0.9887, 0.9633], ["O", 0.2589, 0.3431, 0.8131], ["Si", 0.4474, 0.1921, 0.7982], ["Si", 0.1744, 0.0022, 0.646], ["O", 0.3504, 0.674, 0.9685], ["N", 0.8662, 0.4742, 0.9165], ["Si", 0.391, 0.9519, 0.8408], ["O", 0.8362, 0.1433, 0.6346], ["B", 0.2743, 0.3162, 0.7846], ["B", 0.8319, 0.4349, 0.9468], ["Si", 0.1487, 0.3176, 0.6685], ["Si", 0.8418, 0.759, 0.7965], ["Si", 0.7484, 0.3963, 0.8869], ["B", 0.0018, 0.812, 0.9006], ["N", 0.3183, 0.2058, 0.7765], ["O", 0.8056, 0.126, 0.9642], ["N", 0.7257, 0.0589, 0.7608], ["N", 0.0019, 0.8054, 0.87], ["Si", 0.411, 0.9733, 0.7545], ["Si", 0.7917, 0.997, 0.787], ["Si", 0.2507, 0.5543, 0.7588], ["Si", 0.8909, 0.1472, 0.6689], ["O", 0.0504, 0.1434, 0.6711]]}, "structure_after_r2scan": {"lattice_angstrom": [[9.228, 5.328, 0.0], [-9.228, 5.328, 0.0], [0.0, 0.0, 45.976]], "sites_fractional": [["Si", 0.9895, 0.4942, 0.5933], ["Si", 0.1668, 0.8318, 0.5961], ["Si", 0.004, 0.9972, 0.5963], ["Si", 0.167, 0.3458, 0.5979], ["Si", 0.3387, 0.6774, 0.5969], ["Si", 0.3334, 0.1683, 0.596], ["Si", 0.4976, 0.5, 0.5937], ["Si", 0.6588, 0.8281, 0.5973], ["Si", 0.5015, 0.0073, 0.5962], ["Si", 0.6652, 0.3345, 0.5958], ["Si", 0.8276, 0.6632, 0.5955], ["Si", 0.8356, 0.162, 0.5986], ["C", 0.1647, 0.664, 0.5834], ["C", 0.3322, 0.0003, 0.5818], ["C", 0.1667, 0.1726, 0.584], ["C", 0.3343, 0.5066, 0.5827], ["C", 0.5023, 0.8407, 0.5822], ["C", 0.4981, 0.3324, 0.5814], ["C", 0.6647, 0.6681, 0.5816], ["C", 0.8325, 0.9945, 0.5847], ["C", 0.6717, 0.1696, 0.5835], ["C", 0.828, 0.4999, 0.5809], ["C", 0.9983, 0.829, 0.5825], ["C", 0.9969, 0.3301, 0.5821], ["Si", 0.1669, 0.6665, 0.5416], ["Si", 0.3332, 1.0, 0.5413], ["Si", 0.1669, 0.1685, 0.5421], ["Si", 0.3332, 0.5013, 0.5415], ["Si", 0.5007, 0.8349, 0.5414], ["Si", 0.4993, 0.3325, 0.5409], ["Si", 0.6667, 0.6676, 0.5411], ["Si", 0.8328, 0.9986, 0.5423], ["Si", 0.6682, 0.1675, 0.5419], ["Si", 0.8316, 0.4996, 0.5406], ["Si", 0.9994, 0.832, 0.5414], ["Si", 0.999, 0.3316, 0.5414], ["C", 0.1667, 0.5, 0.5277], ["C", 0.3333, 0.8333, 0.5277], ["C", 0.1667, 1.0, 0.5277], ["C", 0.3333, 0.3333, 0.5277], ["C", 0.5, 0.6667, 0.5277], ["C", 0.5, 0.1667, 0.5277], ["C", 0.6667, 0.5, 0.5277], ["C", 0.8333, 0.8333, 0.5277], ["C", 0.6667, 1.0, 0.5277], ["C", 0.8333, 0.3333, 0.5277], ["C", 0.0, 0.6667, 0.5277], ["C", 0.0, 0.1667, 0.5277], ["Si", 0.1667, 0.5, 0.4865], ["Si", 0.3333, 0.8333, 0.4865], ["Si", 0.1667, 1.0, 0.4865], ["Si", 0.3333, 0.3333, 0.4865], ["Si", 0.5, 0.6667, 0.4865], ["Si", 0.5, 0.1667, 0.4865], ["Si", 0.6667, 0.5, 0.4865], ["Si", 0.8333, 0.8333, 0.4865], ["Si", 0.6667, 1.0, 0.4865], ["Si", 0.8333, 0.3333, 0.4865], ["Si", 0.0, 0.6667, 0.4865], ["Si", 0.0, 0.1667, 0.4865], ["C", 0.1667, 0.6667, 0.4728], ["C", 0.3333, 0.0, 0.4728], ["C", 0.1667, 0.1667, 0.4728], ["C", 0.3333, 0.5, 0.4728], ["C", 0.5, 0.8333, 0.4728], ["C", 0.5, 0.3333, 0.4728], ["C", 0.6667, 0.6667, 0.4728], ["C", 0.8333, 0.0, 0.4728], ["C", 0.6667, 0.1667, 0.4728], ["C", 0.8333, 0.5, 0.4728], ["C", 0.0, 0.8333, 0.4728], ["C", 0.0, 0.3333, 0.4728], ["Si", 0.1667, 0.6667, 0.4317], ["Si", 0.3333, 0.0, 0.4317], ["Si", 0.1667, 0.1667, 0.4317], ["Si", 0.3333, 0.5, 0.4317], ["Si", 0.5, 0.8333, 0.4317], ["Si", 0.5, 0.3333, 0.4317], ["Si", 0.6667, 0.6667, 0.4317], ["Si", 0.8333, 0.0, 0.4317], ["Si", 0.6667, 0.1667, 0.4317], ["Si", 0.8333, 0.5, 0.4317], ["Si", 0.0, 0.8333, 0.4317], ["Si", 0.0, 0.3333, 0.4317], ["C", 1.0, 0.5, 0.4182], ["C", 0.1667, 0.8333, 0.4182], ["C", 0.0, 0.0, 0.4182], ["C", 0.1667, 0.3333, 0.4182], ["C", 0.3333, 0.6667, 0.4182], ["C", 0.3333, 0.1667, 0.4182], ["C", 0.5, 0.5, 0.4182], ["C", 0.6667, 0.8333, 0.4182], ["C", 0.5, 1.0, 0.4182], ["C", 0.6667, 0.3333, 0.4182], ["C", 0.8333, 0.6667, 0.4182], ["C", 0.8333, 0.1667, 0.4182], ["Si", 1.0, 0.5, 0.377], ["Si", 0.1667, 0.8333, 0.377], ["Si", 0.0, 0.0, 0.377], ["Si", 0.1667, 0.3333, 0.377], ["Si", 0.3333, 0.6667, 0.377], ["Si", 0.3333, 0.1667, 0.377], ["Si", 0.5, 0.5, 0.377], ["Si", 0.6667, 0.8333, 0.377], ["Si", 0.5, 1.0, 0.377], ["Si", 0.6667, 0.3333, 0.377], ["Si", 0.8333, 0.6667, 0.377], ["Si", 0.8333, 0.1667, 0.377], ["C", 0.1667, 0.6667, 0.3633], ["C", 0.3333, 0.0, 0.3633], ["C", 0.1667, 0.1667, 0.3633], ["C", 0.3333, 0.5, 0.3633], ["C", 0.5, 0.8333, 0.3633], ["C", 0.5, 0.3333, 0.3633], ["C", 0.6667, 0.6667, 0.3633], ["C", 0.8333, 0.0, 0.3633], ["C", 0.6667, 0.1667, 0.3633], ["C", 0.8333, 0.5, 0.3633], ["C", 0.0, 0.8333, 0.3633], ["C", 0.0, 0.3333, 0.3633], ["H", 0.1667, 0.6667, 0.34], ["H", 0.3333, 0.0, 0.34], ["H", 0.1667, 0.1667, 0.34], ["H", 0.3333, 0.5, 0.34], ["H", 0.5, 0.8333, 0.34], ["H", 0.5, 0.3333, 0.34], ["H", 0.6667, 0.6667, 0.34], ["H", 0.8333, 0.0, 0.34], ["H", 0.6667, 0.1667, 0.34], ["H", 0.8333, 0.5, 0.34], ["H", 0.0, 0.8333, 0.34], ["H", 0.0, 0.3333, 0.34], ["Si", 0.9896, 0.4942, 0.0003], ["Si", 0.1689, 0.8232, 0.9991], ["Si", 0.0049, 0.9963, 0.9987], ["Si", 0.1678, 0.3368, 0.9994], ["Si", 0.3356, 0.6651, 0.0032], ["Si", 0.3327, 0.1673, 0.0045], ["Si", 0.5036, 0.5083, 0.9999], ["Si", 0.6686, 0.8407, 0.0006], ["Si", 0.4991, 0.0001, 0.0003], ["Si", 0.6708, 0.3355, 0.9973], ["Si", 0.8337, 0.6748, 0.9985], ["Si", 0.8297, 0.1571, 0.9991], ["C", 0.1629, 0.6581, 0.0144], ["C", 0.3311, 0.9986, 0.013], ["C", 0.1671, 0.1684, 0.0132], ["C", 0.3351, 0.4984, 0.0149], ["C", 0.5008, 0.8367, 0.0148], ["C", 0.5025, 0.3353, 0.0117], ["C", 0.6674, 0.6711, 0.0138], ["C", 0.8382, 0.9997, 0.0142], ["C", 0.6673, 0.1675, 0.0126], ["C", 0.8287, 0.5031, 0.0132], ["C", 0.0051, 0.8305, 0.0132], ["C", 0.9964, 0.3292, 0.0121], ["Si", 0.1646, 0.6645, 0.055], ["Si", 0.3322, 0.9993, 0.0551], ["Si", 0.1662, 0.1667, 0.0549], ["Si", 0.3337, 0.4996, 0.0552], ["Si", 0.5011, 0.8345, 0.0552], ["Si", 0.5011, 0.3342, 0.0546], ["Si", 0.6668, 0.6677, 0.0547], ["Si", 0.8342, 0.9997, 0.0547], ["Si", 0.6674, 0.1672, 0.0541], ["Si", 0.8323, 0.501, 0.0543], ["Si", 0.0005, 0.8317, 0.0542], ["Si", 0.9993, 0.3323, 0.0541], ["C", 0.1667, 0.5, 0.0683], ["C", 0.3333, 0.8333, 0.0683], ["C", 0.1667, 1.0, 0.0683], ["C", 0.3333, 0.3333, 0.0683], ["C", 0.5, 0.6667, 0.0683], ["C", 0.5, 0.1667, 0.0683], ["C", 0.6667, 0.5, 0.0683], ["C", 0.8333, 0.8333, 0.0683], ["C", 0.6667, 1.0, 0.0683], ["C", 0.8333, 0.3333, 0.0683], ["C", 0.0, 0.6667, 0.0683], ["C", 0.0, 0.1667, 0.0683], ["Si", 0.1667, 0.5, 0.1095], ["Si", 0.3333, 0.8333, 0.1095], ["Si", 0.1667, 1.0, 0.1095], ["Si", 0.3333, 0.3333, 0.1095], ["Si", 0.5, 0.6667, 0.1095], ["Si", 0.5, 0.1667, 0.1095], ["Si", 0.6667, 0.5, 0.1095], ["Si", 0.8333, 0.8333, 0.1095], ["Si", 0.6667, 1.0, 0.1095], ["Si", 0.8333, 0.3333, 0.1095], ["Si", 0.0, 0.6667, 0.1095], ["Si", 0.0, 0.1667, 0.1095], ["C", 0.1667, 0.6667, 0.1232], ["C", 0.3333, 0.0, 0.1232], ["C", 0.1667, 0.1667, 0.1232], ["C", 0.3333, 0.5, 0.1232], ["C", 0.5, 0.8333, 0.1232], ["C", 0.5, 0.3333, 0.1232], ["C", 0.6667, 0.6667, 0.1232], ["C", 0.8333, 0.0, 0.1232], ["C", 0.6667, 0.1667, 0.1232], ["C", 0.8333, 0.5, 0.1232], ["C", 0.0, 0.8333, 0.1232], ["C", 0.0, 0.3333, 0.1232], ["Si", 0.1667, 0.6667, 0.1643], ["Si", 0.3333, 0.0, 0.1643], ["Si", 0.1667, 0.1667, 0.1643], ["Si", 0.3333, 0.5, 0.1643], ["Si", 0.5, 0.8333, 0.1643], ["Si", 0.5, 0.3333, 0.1643], ["Si", 0.6667, 0.6667, 0.1643], ["Si", 0.8333, 0.0, 0.1643], ["Si", 0.6667, 0.1667, 0.1643], ["Si", 0.8333, 0.5, 0.1643], ["Si", 0.0, 0.8333, 0.1643], ["Si", 0.0, 0.3333, 0.1643], ["C", 1.0, 0.5, 0.1779], ["C", 0.1667, 0.8333, 0.1779], ["C", 0.0, 0.0, 0.1779], ["C", 0.1667, 0.3333, 0.1779], ["C", 0.3333, 0.6667, 0.1779], ["C", 0.3333, 0.1667, 0.1779], ["C", 0.5, 0.5, 0.1779], ["C", 0.6667, 0.8333, 0.1779], ["C", 0.5, 1.0, 0.1779], ["C", 0.6667, 0.3333, 0.1779], ["C", 0.8333, 0.6667, 0.1779], ["C", 0.8333, 0.1667, 0.1779], ["Si", 1.0, 0.5, 0.2191], ["Si", 0.1667, 0.8333, 0.2191], ["Si", 0.0, 0.0, 0.2191], ["Si", 0.1667, 0.3333, 0.2191], ["Si", 0.3333, 0.6667, 0.2191], ["Si", 0.3333, 0.1667, 0.2191], ["Si", 0.5, 0.5, 0.2191], ["Si", 0.6667, 0.8333, 0.2191], ["Si", 0.5, 1.0, 0.2191], ["Si", 0.6667, 0.3333, 0.2191], ["Si", 0.8333, 0.6667, 0.2191], ["Si", 0.8333, 0.1667, 0.2191], ["C", 0.1667, 0.6667, 0.2328], ["C", 0.3333, 0.0, 0.2328], ["C", 0.1667, 0.1667, 0.2328], ["C", 0.3333, 0.5, 0.2328], ["C", 0.5, 0.8333, 0.2328], ["C", 0.5, 0.3333, 0.2328], ["C", 0.6667, 0.6667, 0.2328], ["C", 0.8333, 0.0, 0.2328], ["C", 0.6667, 0.1667, 0.2328], ["C", 0.8333, 0.5, 0.2328], ["C", 0.0, 0.8333, 0.2328], ["C", 0.0, 0.3333, 0.2328], ["H", 0.1667, 0.6667, 0.256], ["H", 0.3333, 0.0, 0.256], ["H", 0.1667, 0.1667, 0.256], ["H", 0.3333, 0.5, 0.256], ["H", 0.5, 0.8333, 0.256], ["H", 0.5, 0.3333, 0.256], ["H", 0.6667, 0.6667, 0.256], ["H", 0.8333, 0.0, 0.256], ["H", 0.6667, 0.1667, 0.256], ["H", 0.8333, 0.5, 0.256], ["H", 0.0, 0.8333, 0.256], ["H", 0.0, 0.3333, 0.256], ["N", 0.1054, 0.6214, 0.8722], ["N", 0.6065, 0.5121, 0.6789], ["O", 0.5716, 0.3389, 0.8098], ["N", 0.5063, 0.1597, 0.6852], ["B", 0.8389, 0.0181, 0.8479], ["N", 0.399, 0.6678, 0.7815], ["Si", 0.5034, 0.1769, 0.6475], ["N", 0.1926, 0.3493, 0.9626], ["O", 0.9353, 0.8645, 0.9158], ["O", 0.7964, 0.6334, 0.6308], ["N", 0.5024, 0.1077, 0.9194], ["O", 0.9656, 0.2285, 0.731], ["B", 0.4144, 0.8324, 0.8909], ["B", 0.1845, 0.397, 0.8226], ["N", 0.7168, 0.2076, 0.8882], ["Si", 0.6475, 0.4984, 0.6444], ["N", 0.6412, 0.3384, 0.634], ["B", 0.8473, 0.5264, 0.8287], ["N", 0.4803, 0.9675, 0.8738], ["N", 0.3647, 0.7225, 0.634], ["O", 0.3054, 0.398, 0.6849], ["N", 0.6862, 0.3484, 0.959], ["O", 0.1973, 0.7986, 0.9649], ["Si", 0.4017, 0.7643, 0.7064], ["Si", 0.3562, 0.3872, 0.9463], ["O", 0.4843, 0.8908, 0.7315], ["N", 0.3939, 0.8432, 0.9221], ["B", 0.1082, 0.7457, 0.8595], ["N", 0.5311, 0.1105, 0.7754], ["N", 0.8252, 0.3435, 0.7805], ["B", 0.2844, 0.1222, 0.7479], ["Si", 0.791, 0.8682, 0.8997], ["N", 0.9805, 0.0683, 0.7762], ["O", 0.9726, 0.8048, 0.7679], ["Si", 0.0505, 0.4506, 0.6511], ["B", 0.4568, 0.9824, 0.9361], ["N", 0.1465, 0.0991, 0.7358], ["N", 0.335, 0.0331, 0.7338], ["O", 0.9826, 0.5589, 0.8172], ["N", 0.5945, 0.3743, 0.903], ["O", 0.0341, 0.9833, 0.6307], ["O", 0.536, 0.5152, 0.7866], ["N", 0.2468, 0.5048, 0.8449], ["O", 0.9551, 0.8544, 0.8222], ["N", 0.7782, 0.0053, 0.9162], ["B", 0.7539, 0.9924, 0.948], ["Si", 0.2497, 0.7595, 0.6545], ["O", 0.6648, 0.7145, 0.9135], ["N", 0.2307, 0.3671, 0.7608], ["Si", 0.7926, 0.1051, 0.7235], ["N", 0.336, 0.1526, 0.6341], ["O", 0.515, 0.5143, 0.723], ["O", 0.1131, 0.5403, 0.7689], ["N", 0.4817, 0.7053, 0.6808], ["B", 0.2284, 0.6022, 0.864], ["Si", 0.5451, 0.2718, 0.9337], ["B", 0.3788, 0.784, 0.7924], ["O", 0.6243, 0.8002, 0.6332], ["N", 0.7709, 0.5797, 0.8084], ["O", 0.1302, 0.6045, 0.6674], ["N", 0.1796, 0.8441, 0.6339], ["Si", 0.041, 0.5859, 0.9067], ["Si", 0.2701, 0.7182, 0.9451], ["N", 0.8247, 0.7086, 0.9609], ["O", 0.3027, 0.6145, 0.7254], ["Si", 0.9872, 0.4461, 0.7934], ["Si", 0.5509, 0.6709, 0.7949], ["B", 0.5649, 0.0972, 0.8917], ["B", 0.5401, 0.437, 0.8848], ["B", 0.5971, 0.466, 0.7083], ["O", 0.2201, 0.837, 0.8426], ["O", 0.3075, 0.8367, 0.7756], ["O", 0.5078, 0.4998, 0.6291], ["B", 0.6136, 0.2439, 0.7081], ["O", 0.9511, 0.4733, 0.9656], ["N", 0.8311, 0.8894, 0.8635], ["N", 0.1624, 0.3883, 0.6341], ["O", 0.901, 0.14, 0.8647], ["N", 0.1591, 0.562, 0.9274], ["B", 0.4967, 0.7475, 0.6488], ["N", 0.3721, 0.6981, 0.8759], ["O", 0.6934, 0.1961, 0.7254], ["O", 0.2025, 0.004, 0.6811], ["N", 0.5121, 0.5307, 0.9616], ["N", 0.6747, 0.8511, 0.9626], ["N", 0.3297, 0.8488, 0.6864], ["B", 0.9362, 0.8544, 0.9501], ["B", 0.9288, 0.8432, 0.8514], ["Si", 0.3409, 0.0089, 0.6969], ["N", 0.4873, 0.4968, 0.8695], ["O", 0.4451, 0.8587, 0.8173], ["O", 0.4071, 0.0882, 0.8274], ["Si", 0.7084, 0.1955, 0.7664], ["O", 0.0642, 0.7443, 0.9178], ["O", 0.512, 0.0414, 0.6318], ["Si", 0.0359, 0.9689, 0.759], ["N", 0.7717, 0.0308, 0.6918], ["Si", 0.6586, 0.69, 0.9487], ["N", 0.9959, 0.3274, 0.6773], ["O", 0.4845, 0.9996, 0.9655], ["Si", 0.146, 0.3964, 0.9293], ["O", 0.796, 0.0251, 0.8206], ["O", 0.5457, 0.6877, 0.8297], ["O", 0.054, 0.3537, 0.8101], ["O", 0.2946, 0.4051, 0.9152], ["O", 0.9501, 0.4688, 0.6278], ["O", 0.9981, 0.2866, 0.9126], ["N", 0.7937, 0.4698, 0.8557], ["Si", 0.4289, 0.5975, 0.8549], ["Si", 0.0802, 0.2119, 0.7501], ["Si", 0.4655, 0.5417, 0.6899], ["N", 0.7267, 0.8, 0.7849], ["Si", 0.8499, 0.1673, 0.8961], ["O", 0.6376, 0.3725, 0.719], ["B", 0.6257, 0.4771, 0.8012], ["O", 0.3937, 0.2536, 0.9491], ["N", 0.0177, 0.9852, 0.9627], ["O", 0.2693, 0.3373, 0.8125], ["Si", 0.4566, 0.1838, 0.7977], ["Si", 0.1787, 0.999, 0.6463], ["O", 0.3495, 0.6687, 0.9683], ["N", 0.868, 0.4645, 0.9162], ["Si", 0.394, 0.9414, 0.8402], ["O", 0.8407, 0.1412, 0.6341], ["B", 0.2865, 0.3102, 0.7841], ["B", 0.8343, 0.4305, 0.9466], ["Si", 0.1526, 0.3133, 0.6681], ["Si", 0.8512, 0.7499, 0.796], ["Si", 0.7521, 0.3865, 0.8862], ["B", 0.0052, 0.8022, 0.9004], ["N", 0.3299, 0.1998, 0.776], ["O", 0.8064, 0.1213, 0.9637], ["N", 0.7352, 0.0502, 0.7599], ["N", 0.007, 0.7961, 0.8699], ["Si", 0.4206, 0.9644, 0.754], ["Si", 0.8005, 0.9867, 0.7861], ["Si", 0.2601, 0.5454, 0.7583], ["Si", 0.895, 0.1423, 0.6684], ["O", 0.0549, 0.1389, 0.6703]]}, "definitions": "The barrier for holes is the channel's valence edge less the insulator's, and that for electrons is the insulator's conduction edge less the channel's. By our own rule, the glass's valence edge passes over one filled level for every 20 anions, which in oxides usually puts it 0.2 to 0.7 eV under the highest, and with nitrogen can put it further. Its conduction edge passes over up to as many empty levels that are spread over fewer than ten atoms.", "run_times": ["r²SCAN and HSE06 on the channel's crystal (8 atoms): 8 s on 16 vCPUs (Intel Xeon).", "melt, quench and vibrations of the glass with PET-MAD, 6 runs (134 atoms): 2,565 to 3,136 s each on 4 vCPUs (AMD EPYC).", "r²SCAN relaxation of the glass in the DFT code, 6 runs (134 atoms): 119 to 272 s each on 16 vCPUs (AMD EPYC).", "levels of the glass in the DFT code, once with HSE06 and twice with dielectric-dependent PBE0, 6 runs (134 atoms): 158 to 208 s each on 16 vCPUs (AMD EPYC).", "melt and quench of the insulator on the channel with PET-MAD, 10 runs (307 atoms): 1,135 to 2,115 s each on 16 vCPUs (AMD EPYC, Intel Xeon).", "r²SCAN relaxation of the stack in the DFT code, 10 runs (403 atoms): 185 to 526 s each on 16 vCPUs (AMD EPYC, Intel Xeon)."]}